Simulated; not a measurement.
{"formula": "Cu8Al", "space_group": "I4/mmm", "property": "relaxed structure and formation energy", "method": {"name": "r²SCAN", "program": "dft", "known_error": "On alloys and other crystals with few anions or none in our tests, it missed measured formation enthalpies by 0.05 eV per atom and volumes by 1.5% on average. Its competing phases and elements may have used one too. Put on one zero, their energies agreed within 0.13 meV per atom in nine of ten, but about one magnetic run in fifty ended in another state."}, "notes": ["A learned potential took the relaxation's first steps, and DFT finished it. No distortion of lower symmetry was looked for, except any that an order of spins or orbitals brings, so the crystal may be unstable against one.", "The hull is built from a list of measured and predicted phases of these elements, in the same method. Most of those were relaxed by a learned potential and then loosely by DFT, which in a few left the potential's cell as it was.", "In our tests the cohesive energies of 22 transition metals missed by 0.4 eV per atom on average, and a compound carries its elements' errors in proportion.", "The states at the Fermi level are averaged over about 0.1 eV.", "A label such as Cu1 counts that element's sites, in the structure's order.", "The formation energy is relative to fcc Cu and fcc Al.", "Our list of phases has no other structure of this formula, so none was compared."], "values": {"formation_energy_eV_per_atom": -0.085, "energy_above_hull_meV_per_atom": 6, "cohesive_energy_eV_per_atom": 3.95, "band_gap_eV": 0.0, "states_at_fermi_level_per_eV_per_atom": 0.3, "unenhanced_sommerfeld_coefficient_mJ_per_K2_per_mol_of_atoms": 0.72, "density_g_per_cm3": 8.43, "volume_Å3_per_atom": 11.72, "magnetic_order": "none", "dimensions_of_bonding": 3, "is_polar": false, "nearest_neighbours_Å": {"Cu–Cu": 2.53, "Cu–Al": 2.56}, "neighbours": {"Cu1": "10 Cu (2 at 2.53, 2 at 2.54 and 6 at 2.56 Å) and 2 Al at 2.56 Å [cuboctahedron]", "Cu2": "11 Cu (1 at 2.53, 6 at 2.54 and 4 at 2.56 Å) and 1 Al at 2.56 Å [cuboctahedron]", "Al": "12 Cu at 2.56 Å [cuboctahedron]"}, "shortest_distances_of_other_pairs_Å": {"Al–Al": 3.61}, "lowest_mixture_of_other_formulas": [{"formula": "Cu5Al", "space_group": "P-62m", "share_of_atoms": 0.667, "formation_energy_eV_per_atom": -0.137, "structure_is_from": "Alexandria"}, {"formula": "Cu", "share_of_atoms": 0.333}], "energy_above_that_mixture_meV_per_atom": 6}, "structure": {"cell": {"a": 7.646, "c": 3.609}, "sites": [["Cu", "8h", 0.3323, 0.3323, 0], ["Cu", "8i", 0.3346, 0, 0], ["Al", "2a", 0, 0, 0]], "relaxed_in": "r²SCAN", "before_relaxation": {"source": "a calculated one from the Alexandria database", "space_group": "I4/mmm", "cell": {"a": 7.728, "c": 3.668}, "sites": [["Cu", "8h", 0.3329, 0.3329, 0], ["Cu", "8i", 0.3344, 0, 0], ["Al", "2a", 0, 0, 0]]}}, "notes_on_the_results": {"notes": ["The relaxed crystal is itself among the listed phases, one from Alexandria.", "No lower state came from starting with parallel spins."]}, "run_times": {"relaxation_and_ground_state": ["The learned potential PET-MAD, first guess at the structure, which DFT may not use (9 atoms): 12 s on 4 vCPUs (AMD EPYC).", "r²SCAN single point, 5 runs (9 atoms): from 7 s (320 k-points, light settings) to 18 s (1,029 k-points) on 4 vCPUs (AMD EPYC), summing to 55 s.", "r²SCAN relaxation (9 atoms, 360 k-points, 10 steps): 22 s on 4 vCPUs (AMD EPYC).", "r²SCAN relaxation (9 atoms, 1,029 k-points, 5 steps): 12 s on 16 vCPUs (AMD EPYC).", "r²SCAN single point with band energies (9 atoms, 375 k-points, bands at 229 k-points): 12 s on 16 vCPUs (AMD EPYC).", "Together these used 12 vCPU-minutes."]}}